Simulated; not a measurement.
{"formula": "K3EuSi2O7", "space_group": "P6_3/mmc", "property": "Mössbauer parameters", "of": {"nucleus": "151Eu"}, "method": {"name": "r²SCAN", "program": "dft", "known_error": "In our tests its isomer shifts missed 26 measured ones by 1.3 mm/s on average, of a range of 14."}, "notes": ["The parameters are for atoms at rest. Velocities are for the γ ray of 21.54 keV. The coupling is eQVzz, for the ground level's tabulated quadrupole moment Q of +903 mb (Stone, IAEA, INDC(NDS)-0833, 2021).", "The isomer shift is against EuF₃, from the density at the nucleus by a straight line that is fitted to the measured shifts of 26 sites. It spreads the shifts of Eu(II) about half as widely again as they are measured. For Eu(III) it has held only in oxides and a fluoride. Beside Cl and Br, r²SCAN left that ion partly divalent, and its shift 4 mm/s too low. We haven't compared this nucleus's calculated couplings with measured ones.", "Spin–orbit coupling is left out, which can move the gradients at and beside Eu. In our tests it moved some heavy elements' by next to nothing, and Bi's in Bi₂Se₃ by over half.", "The gradients are those of the magnetic state, whose order, uneven filling of the orbitals or slight distortion can give a site a gradient or an asymmetry that the structure's symmetry forbids.", "The remaining notes are on the crystal's structure and ground state.", "r²SCAN puts Eu's filled 4f levels too high, which narrows the gap of a compound of divalent Eu or closes it, and its volume can be 5% too small. It also binds trivalent Eu too weakly, by about 0.6 eV for each Eu atom beyond its usual error, in our test against measurement.", "Beside the open 4f shell of trivalent Ce, Eu or Yb, the gap in r²SCAN usually opens at the 4f levels, and was 4 to 8 times too narrow in our tests on five oxides.", "r²SCAN can choose the wrong magnetic order, or give one to a crystal that really has none."], "caution": "The crystal's structure or ground state is in some doubt; see the notes after the results.", "values": {"sites": {"Eu": {"isomer_shift_mm_per_s": 2.3, "quadrupole_coupling_mm_per_s": null}}}, "structure": {"cell": {"a": 5.842, "c": 14.221}, "sites": [["K", "2b", 0, 0, 0.25], ["K", "4f", "1/3", "2/3", 0.587], ["Eu", "2a", 0, 0, 0], ["Si", "4f", "1/3", "2/3", 0.1341], ["O", "2c", "1/3", "2/3", 0.25], ["O", "12k", 0.1812, 0.3624, 0.0981]], "relaxed_in": "r²SCAN", "starting_structure": "a guess, made by putting other elements into another crystal's structure, and relaxing or resizing it with learned potentials"}, "ground_state": {"method": "r²SCAN", "program": "dft", "energy_above_hull_meV_per_atom": 0, "magnetic_order": "ferromagnetic", "kind_of_order_is_decided_in_this_method": false}, "notes_on_the_results": {"notes": ["At Eu the calculation gives a quadrupole coupling eQVzz of −6.60 mm/s, from Vzz = −5.25 along c and η = 0, with Vzz in 10²¹ V/m².", "No quadrupole coupling is given as a value, since the f shell isn't half full, and this calculation can't be relied on for which of its orbitals are filled.", "No hyperfine field is given, since in our tests at Eu and Gd its contact part was 3 to 8 times the whole measured field.", "The remaining notes are on the crystal's structure and ground state.", "Its Eu has a moment of about 6 μB, which marks it as trivalent, or nearly so. The real trivalent ion has no moment in its ground state, since its orbital moment, which is left out here, cancels its spin. r²SCAN also puts its one empty majority-spin 4f level at or just above the Fermi level, which closes any real gap or makes it far too narrow.", "The magnetic order is undecided, since the lowest states are too close to rank with confidence.", "The gap depends on the order: in r²SCAN and on the same k-points, another state, with opposed spins and no net moment, has a gap that is 0.06 eV wider."]}, "run_times": {"this_property": ["r²SCAN single point with electric field gradients (26 atoms, 147 k-points, spin-polarised): 44 s on 16 vCPUs (Intel Xeon)."]}}